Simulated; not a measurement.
{"formula": "Mg3Ta2O8", "space_group": "C2/c", "property": "surface energy and band edges", "of": {"face": "(0 1 0)", "termination": "2 Mg, with 2 O at 0.60 Å beneath it as cut"}, "method": {"name": "r²SCAN on a slab, with HSE06 for the band edges that are marked so", "program": "dft", "known_error": "In our tests on ten faces, ionisation energies were on average 0.4 eV off in HSE06 and 0.8 in r²SCAN, and up to 1.1 and 1.7 too low (MgO), and seven faces' affinities 0.3 and 0.4 eV off on average, and up to 0.9 and 1.2; the surface energy is untested."}, "notes": ["The band edges are the crystal's own, and leave out the face's states in the gap.", "The cut breaks 10.5 Mg–O (1.97 to 2.02 Å) and 5.3 Ta–O (2.07 Å) bonds per nm², for the two new faces together.", "The slab is bare and stoichiometric. A learned potential (PET-OMat) chose its cut and starting positions, from which r²SCAN relaxed it, with its middle held. A reconstruction may have been missed.", "The values leave out spin–orbit coupling.", "The remaining notes are on the crystal's structure and ground state.", "In a wide-gap oxide of Ti, V, Nb, Ta, Mo or W, the gap in r²SCAN is typically 0 to 15% below the measured edge of absorption, by our tests."], "caution": "Some of these results are doubtful; see the notes after them.", "values": {"surface_energy_J_per_m2": 0.82, "ionisation_energy_eV": 7.21, "electron_affinity_eV": 2.1, "ionisation_energy_hse06_eV": 7.97, "electron_affinity_hse06_eV": 1.71, "gap_at_face_eV": 4.74, "filled_surface_states_above_valence_top_eV": 0.37, "tensile_surface_stress_averaged_over_directions_N_per_m": 2.0, "outer_atoms_move_out_from_slab_middle_A": {"Mg": -0.81}}, "structure": {"cell": {"a": 8.895, "b": 8.407, "c": 9.479, "beta": 115.39}, "sites": [["Mg", "4e", 0, 0.2439, 0.25], ["Mg", "8f", 0.1576, 0.4708, 0.9941], ["Ta", "8f", 0.0821, 0.1421, 0.6271], ["O", "8f", 0.0358, 0.1002, 0.105], ["O", "8f", 0.0579, 0.3624, 0.582], ["O", "8f", 0.1488, 0.1423, 0.8548], ["O", "8f", 0.1966, 0.383, 0.3506]], "relaxed_in": "r²SCAN", "starting_structure": "a guess, made by putting other elements into another crystal's structure, and relaxing or resizing it with learned potentials", "slab": {"atoms": 130, "thickness_A": 21.0, "surface_cell": {"a": 8.9, "b": 9.48, "gamma": 64.6}}}, "ground_state": {"method": "r²SCAN", "program": "dft", "energy_above_hull_meV_per_atom": 57, "magnetic_order": "none"}, "notes_on_the_results": {"notes": ["Relaxing forms new Mg–O bonds of 2.06 Å in place of severed ones.", "It moves Mg atoms by up to 1.3 Å, so the values are of a face that has rearranged, and may no longer end as it was cut."]}, "run_times": {"this_property": ["The learned potential PET-OMat, first guess at the structure, which DFT may not use (26 atoms): 10 s on 4 vCPUs (Intel Xeon).", "The learned potential PET-OMat, screening and relaxations of candidate slabs, 4 runs: from 5.3 min (at most 128 atoms, 1 face) to 14 min (at most 128 atoms, 14 faces) on 16 vCPUs (AMD EPYC), summing to 35 min.", "r²SCAN relaxation in a fixed cell, 8 runs (cell with vacuum): from 21 s (52 atoms, 6 k-points, 6 steps) to 1.9 min (156 atoms, 6 k-points, 8 steps) on 16 vCPUs (AMD EPYC), summing to 7.0 min.", "r²SCAN single point, 14 runs: from 9 s (52 atoms, 3×3×3 k-mesh) to 87 s (156 atoms, 9 k-points, cell with vacuum) on 16 vCPUs (AMD EPYC), summing to 8.1 min.", "r²SCAN single point, 2 runs (26 atoms): 16 s (54 k-points) and 22 s (60 k-points) on 4 vCPUs (AMD EPYC).", "r²SCAN single point with band energies, 4 runs (cell with vacuum): from 55 s (78 atoms, 12 k-points, bands at 17 k-points) to 3.6 min (156 atoms, 9 k-points, bands at 16 k-points) on 16 vCPUs (AMD EPYC), summing to 8.5 min.", "r²SCAN single point with band energies, 2 runs (26 atoms, bands at 1 k-point): 11 s (18 k-points) and 13 s (30 k-points) on 4 vCPUs (AMD EPYC).", "HSE06 single point with band energies (26 atoms, 18 k-points, bands at 3 k-points): 24 s on 16 vCPUs (AMD EPYC).", "HSE06 single point, 4 runs (cell with vacuum): from 56 s (52 atoms, 4 k-points) to 3.2 min (104 atoms, 4 k-points) on 16 vCPUs (AMD EPYC), summing to 7.3 min.", "Together these used 18 vCPU-hours.", "These runs were for 4 cuts of its faces together."]}}